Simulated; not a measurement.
{"formula": "Mn3Sn3Te2O16", "space_group": "Cm", "property": "Bader charges", "method": {"name": "r²SCAN+U (U = 1.7 eV on Mn), with Bader's analysis of the density", "program": "our DFT code", "known_error": "In our tests on over 100 crystals, our DFT code's and VASP's mean charges of an element differed by 0.01 e in the median, and by about 0.3 e at most, in perchlorates, where our DFT code's match a calculation with all the electrons."}, "notes": ["Sites are numbered by element in the order of the structure's list, and are given only where an element's atoms differ by 0.05 e or more.", "A Bader charge is not an oxidation state: in a salt it's usually smaller, and in an alloy it also counts how the atoms share the space.", "Our own script averages the atoms' charges, and gives any maximum of the density on a bond between two like atoms of a non-metal or metalloid to those atoms.", "The values leave out spin–orbit coupling.", "The remaining notes are on the crystal's structure and ground state.", "In our tests on oxides, the gap in r²SCAN with a U missed measured ones by 0.5 eV on average, and was about as often too wide as too narrow.", "r²SCAN+U can choose the wrong magnetic order, or give one to a crystal that really has none."], "caution": "The crystal's structure or ground state is in some doubt; see the notes after the results.", "values": {"mean_charges_e": {"Mn": 1.75, "Sn": 2.55, "Te": 3.39, "O": -1.23}, "charges_of_unlike_sites_e": {"Mn1": 1.57, "Mn2": 1.85, "O1": -1.17, "O2": -1.25, "O3": -1.28, "O4": -1.14, "O5": -1.16, "O6": -1.25, "O7": -1.25, "O8": -1.22, "O9": -1.27, "O10": -1.26, "O11": -1.25, "O12": -1.22}, "mean_basin_volumes_Å3": {"Mn": 9.1, "Sn": 10.3, "Te": 8.7, "O": 14.5}}, "structure": {"cell": {"a": 10.96, "b": 6.11, "c": 9.199, "beta": 91.77}, "sites": [["Mn", "2a", 0, 0, 0], ["Mn", "4b", 0.08, 0.2531, 0.4977], ["Sn", "2a", 0.3331, 0, 0.5047], ["Sn", "4b", 0.254, 0.2526, 0.0009], ["Te", "2a", 0.5042, 0, 0.7779], ["Te", "2a", 0.8388, 0, 0.285], ["O", "2a", 0.1618, 0, 0.5824], ["O", "2a", 0.1752, 0, 0.0943], ["O", "2a", 0.3536, 0, 0.8978], ["O", "2a", 0.5004, 0, 0.4053], ["O", "2a", 0.6344, 0, 0.6341], ["O", "2a", 0.6945, 0, 0.1479], ["O", "2a", 0.8254, 0, 0.8904], ["O", "2a", 0.9913, 0, 0.3971], ["O", "4b", 0.0819, 0.2733, 0.8904], ["O", "4b", 0.2621, 0.2739, 0.3975], ["O", "4b", 0.4, 0.2829, 0.1532], ["O", "4b", 0.4249, 0.2128, 0.6516]], "relaxed_in": "r²SCAN+U (U = 1.7 eV on Mn)", "starting_structure": "a calculated one from the Alexandria database"}, "ground_state": {"method": "r²SCAN+U", "program": "our DFT code", "energy_above_hull_meV_per_atom": 140, "magnetic_order": "ferrimagnetic", "kind_of_order_is_decided_in_this_method": false}, "notes_on_the_results": {"notes": ["The remaining notes are on the crystal's structure and ground state.", "The magnetic order is undecided, since the lowest states are too close to rank with confidence."]}, "run_times": {"this_property": ["Our DFT code, r²SCAN+U single point with Bader charges (24 atoms, 128 k-points, spin-polarised): 2.1 min on 16 vCPUs (AMD EPYC)."]}}